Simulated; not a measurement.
{"formula": "Ti3CrIn2C2", "space_group": "P3m1", "property": "Bader charges", "method": {"name": "r²SCAN, with Bader's analysis of the density", "program": "our DFT code", "known_error": "In our tests on over 100 crystals, our DFT code's and VASP's mean charges of an element differed by 0.01 e in the median, and by about 0.3 e at most, in perchlorates, where our DFT code's match a calculation with all the electrons."}, "notes": ["Sites are numbered by element in the order of the structure's list, and are given only where an element's atoms differ by 0.05 e or more.", "A Bader charge is not an oxidation state: in a salt it's usually smaller, and in an alloy it also counts how the atoms share the space.", "Our own script averages the atoms' charges, and gives any maximum of the density on a bond between two like atoms of a non-metal or metalloid to those atoms.", "Electrons between the atoms, as in an electride, count as an atom's unless the density has a maximum there.", "The remaining notes are on the crystal's structure and ground state.", "r²SCAN puts the magnetic metals Cr, Fe and Co too low in energy beside many of their compounds, so one that has been made can seem unstable, most of all where that element is among its competing phases.", "r²SCAN can give a metal moments that are too large, or that the real one lacks, and can choose the wrong order."], "caution": "The crystal's structure or ground state is in some doubt; see the notes after the results.", "values": {"mean_charges_e": {"Ti": 1.48, "Cr": 1.0, "In": -0.72, "C": -2.0}, "charges_of_unlike_sites_e": {"In1": -0.61, "In2": -0.83, "C1": -2.13, "C2": -1.86}, "mean_basin_volumes_Å3": {"Ti": 10.2, "Cr": 10.7, "In": 25.0, "C": 13.0}}, "structure": {"cell": {"a": 3.117, "c": 13.912}, "sites": [["Ti", "1a", 0, 0, 0], ["Ti", "1a", 0, 0, 0.3483], ["Ti", "1b", "1/3", "2/3", 0.5084], ["Cr", "1b", "1/3", "2/3", 0.8507], ["In", "1a", 0, 0, 0.6832], ["In", "1b", "1/3", "2/3", 0.174], ["C", "1c", "2/3", "1/3", 0.4282], ["C", "1c", "2/3", "1/3", 0.9176]], "relaxed_in": "r²SCAN", "starting_structure": "a calculated one from the Open Quantum Materials Database"}, "ground_state": {"method": "r²SCAN", "program": "our DFT code", "energy_above_hull_meV_per_atom": 70, "magnetic_order": "ferromagnetic", "kind_of_order_is_decided_in_this_method": false}, "notes_on_the_results": {"notes": ["The remaining notes are on the crystal's structure and ground state.", "The magnetic order is undecided, since the lowest states are too close to rank with confidence."]}, "run_times": {"this_property": ["Our DFT code, r²SCAN single point with Bader charges (8 atoms, 1,024 k-points, spin-polarised): 38 s on 16 vCPUs (Intel Xeon)."]}}